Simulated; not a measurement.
{"formula": "GdRuO3", "space_group": "Pnma", "property": "Mössbauer parameters", "of": {"nucleus": "155Gd"}, "method": {"name": "r²SCAN", "program": "dft", "known_error": "In our tests its isomer shifts missed 17 measured ones by 0.02 mm/s on average, of a range of 0.7."}, "notes": ["The parameters are for atoms at rest. Velocities are for the γ ray of 86.5 keV. The coupling is eQVzz, for the ground level's tabulated quadrupole moment Q of +1270 mb (Stone, IAEA, INDC(NDS)-0833, 2021).", "The isomer shift is against a source in SmPd₃, from the density at the nucleus by a straight line that is fitted to the measured shifts of 17 sites. Thirteen of those sites are in closely related silicides, and none is in an oxide. In our tests on three metals, Vzz was 0.4 to 1.6 times the measured one.", "Spin–orbit coupling is left out, which can move the gradients at and beside Gd. In our tests it moved some heavy elements' by next to nothing, and Bi's in Bi₂Se₃ by over half.", "The gradients are those of the magnetic state, whose order, uneven filling of the orbitals or slight distortion can give a site a gradient or an asymmetry that the structure's symmetry forbids.", "The remaining notes are on the crystal's structure and ground state.", "r²SCAN can choose the wrong magnetic order, or give one to a crystal that really has none."], "caution": "The crystal's structure or ground state is in some doubt; see the notes after the results.", "values": {"sites": {"Gd": {"isomer_shift_mm_per_s": 0.58, "quadrupole_coupling_mm_per_s": -6.52, "Vzz_1e21_V_per_m2": -14.8, "asymmetry": 0.02, "Vzz_axis": "towards a neighbouring O"}}}, "structure": {"cell": {"a": 5.944, "b": 7.57, "c": 5.205}, "sites": [["Gd", "4c", 0.0794, 0.25, 0.4679], ["Ru", "4a", 0, 0, 0], ["O", "4c", 0.4464, 0.25, 0.6222], ["O", "8d", 0.1898, 0.555, 0.6795]], "relaxed_in": "r²SCAN", "starting_structure": "a guess, made by putting other elements into another crystal's structure, and relaxing or resizing it with learned potentials"}, "ground_state": {"method": "r²SCAN", "program": "dft", "energy_above_hull_meV_per_atom": 65, "magnetic_order": "antiferromagnetic", "kind_of_order_is_decided_in_this_method": false}, "notes_on_the_results": {"notes": ["No hyperfine field is given, since in our tests at Eu and Gd its contact part was 3 to 8 times the whole measured field.", "The remaining notes are on the crystal's structure and ground state.", "The magnetic order is undecided, since the lowest states are too close to rank with confidence.", "In its magnetic order, a distortion shifts atoms by up to 0.01 Å, which is averaged out in the structure that is given.", "Without a U, the gap in r²SCAN of a compound with moments on an open d shell can be several times too narrow.", "The ground state leaves out spin–orbit coupling, which is strong on Ru, and can change or remove the moments, and with them the order and any gap."]}, "run_times": {"this_property": ["r²SCAN single point with electric field gradients (20 atoms, 400 k-points, spin-polarised): 3.6 min on 16 vCPUs (AMD EPYC)."]}}